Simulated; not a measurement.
{"formula": "CeCuInS3", "space_group": "Cmcm", "property": "Bader charges", "method": {"name": "r²SCAN, with Bader's analysis of the density", "program": "our DFT code", "known_error": "In our tests on over 100 crystals, our DFT code's and VASP's mean charges of an element differed by 0.01 e in the median, and by about 0.3 e at most, in perchlorates, where our DFT code's match a calculation with all the electrons."}, "notes": ["A Bader charge is not an oxidation state: in a salt it's usually smaller, and in an alloy it also counts how the atoms share the space.", "Our own script averages the atoms' charges, and gives any maximum of the density on a bond between two like atoms of a non-metal or metalloid to those atoms.", "The remaining notes are on the crystal's structure and ground state.", "r²SCAN leaves the 4f electron of trivalent Ce at the Fermi level, which can make an insulator a metal. A partly filled 4f shell has several states in r²SCAN, and a calculation can end in one that is up to 0.1 eV per atom above the lowest.", "r²SCAN puts Cu's and Ag's filled d levels too high, so such a compound's gap is typically 0.6 to 1.1 eV too narrow, and can close."], "caution": "The crystal's structure or ground state is in some doubt; see the notes after the results.", "values": {"mean_charges_e": {"Ce": 1.91, "Cu": 0.47, "In": 0.74, "S": -1.04}, "mean_basin_volumes_Å3": {"Ce": 18.2, "Cu": 13.1, "In": 28.2, "S": 27.8}}, "structure": {"cell": {"a": 3.985, "b": 13.763, "c": 10.438}, "sites": [["Ce", "4a", 0, 0, 0], ["Cu", "4c", 0, 0.4674, 0.25], ["In", "4c", 0, 0.7468, 0.25], ["S", "4c", 0, 0.063, 0.25], ["S", "8f", 0, 0.3742, 0.0681]], "relaxed_in": "r²SCAN", "starting_structure": "a calculated one from the Alexandria database"}, "ground_state": {"method": "r²SCAN", "program": "our DFT code", "energy_above_hull_meV_per_atom": 126, "magnetic_order": "none"}, "notes_on_the_results": {"notes": ["The remaining notes are on the crystal's structure and ground state.", "Its Ce comes out tetravalent, with no moment, which is doubtful in a compound without N, O, F or Cl: in our tests Ce was trivalent in all 30 such compounds that had a gap and a measured structure, though most of their formulas ask for that. So the real crystal, if it exists, may have moments on Ce, and then a narrower gap or none, whatever the method's usual error."]}, "run_times": {"this_property": ["Our DFT code, r²SCAN single point with Bader charges (12 atoms, 144 k-points): 1.7 min on 4 vCPUs (Intel Xeon)."]}}